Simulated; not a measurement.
{"film": "amorphous In–Zn oxide (In:Zn = 1:1)", "defect": "an oxygen vacancy", "series": "Oxygen vacancies in amorphous In–Zn oxide (In:Zn = 1:1), from site to site", "method": "Plane-wave PAW DFT in our DFT code, at the one k-point (¼, ¼, ¼) and at the film's own fixed lattice. r²SCAN found the structures, with the middle of a smooth cutoff at 330 eV in the searches and then at 540 eV. HSE06, DD-PBE0 and HISS are single points at those structures, at 510 eV. DD-PBE0 has 1/ε∞ = 0.248 of exact exchange, by the film's calculated ε∞, and HISS is a double range-separated hybrid. An even number of electrons was relaxed without spin, and then tested for a lower magnetic state in r²SCAN, but in the hybrids only at saddles with a narrow gap. \"HSE06, relaxed\" is no single point, but has each structure converged again in HSE06. At each charge DFT relaxed starting structures about the site, and for a full shell that stayed there a learned potential proposed more. The lowest form at the site was taken, which needn't be the lowest in the cell. Where hops were searched, it then settled, step by step, into any lower minimum that it reaches with its electrons kept, either over less than 0.2 eV or, if that minimum is no hop away, by a way no higher than its lowest hop. Values are for the settled form unless they say otherwise. A vacancy lies at that O site of the perfect film which is left over when all O are matched to those by the least movement, so it can move while trapped electrons stay on some of the same metals. An ionised one often settles at another site, and its main level then includes that move. Annealing, which wasn't done, would let an ionised one find lower sites and the glass close up further about it, and so raise its levels. A formation energy has the Fermi level at the conduction edge, counts O from ½O₂ and H from ½H₂ at rest, and has Kumagai and Oba's correction for a charge's images. A level (q/q′) is the Fermi level at which those charges tie. Levels are counted from the same method's conduction edge in the perfect cell, with its atoms at rest, so a negative one is in the gap and a positive one in the band. That edge is at Γ, from a 2×2×2 mesh. Electrons that spread over more than a quarter of the atoms are the band's, and give no value. Atoms' shares and charges, lengths and harmonic wavenumbers are r²SCAN's. A free energy adds the ideal gas and three modes for each atom that comes or goes, and no other change in the film's vibrations or edges. To see whether the glass itself had relaxed, each full shell's form was undone, with any missing O put back in the best of up to 25 holes. A form one hop away wasn't, and may include such a gain. It's the end of one of the lowest few hops, and others may end lower. In, Ga and Zn count as bonded to O within 2.65, 2.35 and 2.5 Å, and to H within 2.45, 2.2 and 2.25. A bond to O is broken or made if it passes that by 0.15 Å on both sides. Coordinates are in Å from the O, the vacant site, the H or the middle of two H.", "film's_making": "The film is modelled by 7 cubic, periodic and stoichiometric cells of 162 atoms, with no surface and no hydrogen of their own. A learned potential cooled each from a melt, at 10 K/ps from 1,900 to 700 K, at no pressure. 5 more of this film's cells were dropped for beginning to crystallise. r²SCAN relaxed the cells to zero pressure, though a cube keeps a shear stress of about 1 GPa, and aged them: it put a vacancy (neutral, and +2) or a proton at each O, or a hydride beside each metal atom, relaxed, undid that and relaxed again, and kept any form that was over 0.04 eV lower with no O–O or metal–metal bond. A wider search can still find lower ones. A sputtered or ALD film isn't made so, and its structure may differ.", "known_errors": "At 34 sites r²SCAN's search was repeated with twice the effort and another seed. Of their 60 forms, 49 kept their energy within 0.05 eV. Seven came out lower, by up to 0.4 eV (about 30% of r²SCAN's gap), and four higher, by up to 0.75. Forms in five compositions were relaxed again in cells eight times as large, in r²SCAN at the lower cutoff and with no new search. Some bare vacancies then gave their electrons to the band, and fell by 0.4 to 1.5 eV (30% of r²SCAN's gap or more), so the small cell can hold forms that a film wouldn't. They were all three neutral ones whose filled level lay within 0.3 eV of the conduction edge, three of 13 from there to 0.7, and seven of nine at +1 within 0.6, but none of 13 deeper forms. With electrons kept at the defect, 39 levels moved by 0.05 eV (root mean square; 4% of that gap), and 81 formation energies by 0.06, but 20 others, in which more than five atoms move over 0.5 Å, by 0.18 (15%). At the same structures, 16 r²SCAN levels differed in VASP by 0.04 eV, and 40 formation energies by 0.07 (root mean squares; 3 and 5% of the gap). From each method's conduction edge, 29 levels lay on average 0.57 eV higher in r²SCAN than in the RPA with G₀W₀'s edge, and 0.40 higher in HSE06 (19 and 14% of G₀W₀'s gap). DD-PBE0's and HISS's differed from the RPA's by 2 and 5% of it (root mean squares), though their gaps are 17% wider. Where the ionised vacancy barely stays at its site, how far it settles depends on the search. ", "lab_check": "We found no measured thermodynamic level or formation energy of this defect in an amorphous film, so those and their trends with composition are unchecked. In crystalline ZnO, each method makes the vacancy deep, with no stable +1 charge, as is observed. Its filled level's depth there was 32% (1.0 eV) less than its absorption peak's energy in HSE06, which misses our bar of 0.8 eV, and 9 to 11% less in DD-PBE0 and HISS. With no bar set, 53 neutral vacancies' filled levels in amorphous InGaZnO₄ were compared with the mean optical depths of states in two sorts of transistor, which were put down to vacancies only by comparison with DFT. On average HSE06's were 17 and 31% too shallow, DD-PBE0's 36 and 13% too deep, and HISS's within 15%. HSE06's gap of amorphous InGaZnO₄ is 21% under measured ones, and DD-PBE0's and HISS's are 8 to 9% over.", "cell": {"atoms": "In36 Zn36 O90", "side_Å": 12.82, "film's_density_g/cm³": 6.32}, "site": "cell 1, site 97 (In2Zn), an O that was chosen at random, apart from its cell's others", "that_O_in_the_perfect_film": {"its_metals_(and_how_many_O_each_has)": "Zn at 1.95 Å (4 O), In at 2.05 Å (5 O), In at 2.11 Å (6 O)", "Bader_charge_e": -1.28, "electron's_potential_energy_over_the_mean_at_O_eV": 0.05, "atoms_within_3.5_Å_xyz": "O 0.00 0.00 0.00; Zn -1.51 1.07 0.60; In 0.17 -1.94 0.64; In 1.38 1.59 -0.16; O -1.99 -2.04 -0.08; O -0.67 2.82 0.10; O 0.97 1.82 -2.24; O 1.58 1.73 2.01; In -0.19 0.21 -3.12; O -1.87 1.17 -2.23; O 3.12 0.29 0.16; In -2.89 -0.63 -1.51; O -3.33 0.38 0.38; O 0.36 -3.29 -1.02; Zn -0.89 2.86 -1.75"}, "cell's_gap_eV": {"r²SCAN": 1.0, "HSE06": 2.09, "DD-PBE0": 2.76, "HISS": 2.97, "HSE06, relaxed": 2.17}, "calculated_static_permittivity_in_the_correction": 14.6, "charges": [{"charge": "+2", "starting_structures": "25, of which 7 went to another place or bonding", "has_settled_at_another_O_site": {"its_metals_(and_how_many_O_each_has)": "Zn at 1.97 Å (4 O), Zn at 2.03 Å (4 O), In at 2.20 Å (6 O), In at 2.28 Å (5 O)", "Bader_charge_e": -1.28, "electron's_potential_energy_over_the_mean_at_O_eV": 0.12}, "from_the_chosen_site_Å": 2.85, "film's_change": {"furthest_move": "O by 2.70 Å", "move_over_0.5_Å": "4 O and 1 Zn", "bonds_broken": "4 In–O and 2 Zn–O", "bonds_made": "2 In–O and 3 Zn–O"}, "atoms_within_3.5_Å_xyz": "Zn -1.19 0.50 1.60; O 0.77 -0.06 1.99; In 2.22 0.07 0.55; O -1.18 2.07 0.34; In -1.02 1.59 -1.66; O 1.85 1.93 -0.28; O 2.27 -1.34 -1.01; Zn 0.78 -2.69 -1.03; O 0.29 -2.91 0.82; O -2.57 0.13 -1.64; Zn 0.47 3.03 0.68; Zn 0.32 -1.95 2.52; O -2.77 -0.57 1.53; O -0.55 -2.22 -2.33; O 0.05 0.89 -3.37", "formation_energy_eV": {"r²SCAN": 2.13, "HSE06": 2.2, "DD-PBE0": 2.81, "HISS": 3.14, "HSE06, relaxed": 2.29}, "of_which_the_images'_correction_in_r²SCAN_eV": 0.32, "formation_energy_at_the_chosen_site,_before_it_settles_eV": {"r²SCAN": 2.94, "HSE06": 3.0, "DD-PBE0": 3.62, "HISS": 4.0, "HSE06, relaxed": 3.1}}, {"charge": "+1", "starting_structures": "5, of which 2 gave electrons to the conduction band", "trapped_electrons": {"of_the_highest_filled_level": "In with 4 O has 28% (and gains 0.47 e), Zn with 4 O has 5% (and gains 0.06 e), In with 5 O has 5% (and gains 0.11 e)", "closest_of_those_metals": "Zn–In at 3.15 Å, against 3.03 in the perfect film"}, "film's_change": {"furthest_move": "O by 0.93 Å", "move_over_0.5_Å": "1 O", "bonds_broken": "1 In–O", "bonds_made": "1 In–O and 2 Zn–O"}, "trapped_electrons'_Kohn–Sham_level_eV": {"r²SCAN": -0.4, "HSE06": -0.9, "DD-PBE0": -1.53, "HISS": -1.43, "HSE06, relaxed": -0.9}, "formation_energy_eV": {"r²SCAN": 3.56, "HSE06": 3.48, "DD-PBE0": 3.8, "HISS": 4.19, "HSE06, relaxed": 3.53}, "of_which_the_images'_correction_in_r²SCAN_eV": 0.11}, {"charge": "0", "starting_structures": "34, of which 9 gave electrons to the conduction band", "trapped_electrons": {"of_the_highest_filled_level": "In with 4 O has 20% (and gains 0.71 e), Zn with 3 O has 12% (and gains 0.32 e), In with 5 O has 5% (and gains 0.17 e)", "closest_of_those_metals": "In–Zn at 2.83 Å, against 3.45 in the perfect film"}, "film's_change": {"furthest_move": "O by 0.67 Å", "move_over_0.5_Å": "2 O, 1 Zn and 1 In", "bonds_broken": "2 In–O and 4 Zn–O", "bonds_made": "3 In–O and 2 Zn–O"}, "atoms_within_3.5_Å_xyz": "Zn -1.40 0.81 0.35; In 0.12 -1.57 0.55; In 1.31 1.59 -0.14; O -1.57 0.86 -1.74; O -0.74 2.66 0.23; O -2.05 -1.99 -0.08; O 1.07 1.73 -2.20; O 1.56 1.72 2.00; O 3.06 0.26 0.17; In -0.17 0.27 -3.18; O 0.35 -3.13 -1.00; O -3.32 0.43 0.49; O -0.45 -2.30 2.46; In -2.96 -0.73 -1.55", "trapped_electrons'_Kohn–Sham_level_eV": {"r²SCAN": -0.68, "HSE06": -1.29, "DD-PBE0": -1.93, "HISS": -1.84, "HSE06, relaxed": -1.31}, "formation_energy_eV": {"r²SCAN": 3.44, "HSE06": 3.06, "DD-PBE0": 3.08, "HISS": 3.42, "HSE06, relaxed": 3.07}}], "level_(+2/0)_from_the_conduction_edge_eV": {"r²SCAN": 0.65, "HSE06": 0.43, "DD-PBE0": 0.13, "HISS": 0.14, "HSE06, relaxed": 0.39}, "stable_charge_at_the_conduction_edge,_before_any_hop": {"r²SCAN": "+2", "HSE06": "+2", "DD-PBE0": "+2", "HISS": "+2", "HSE06, relaxed": "+2"}, "those_methods_agree_on_it": true, "levels_with_every_charge_at_the_chosen_site_eV": {"(+2/0)": {"r²SCAN": 0.25, "HSE06": 0.03, "DD-PBE0": -0.27, "HISS": -0.29, "HSE06, relaxed": -0.01}, "(+2/+1)": {"r²SCAN": 0.63, "HSE06": 0.48, "DD-PBE0": 0.18, "HISS": 0.19, "HSE06, relaxed": 0.43}, "(+1/0)": {"r²SCAN": -0.13, "HSE06": -0.42, "DD-PBE0": -0.72, "HISS": -0.77, "HSE06, relaxed": -0.46}}, "correlation_energy_U_there,_the_second_electron's_level_less_the_first's_eV": {"r²SCAN": -0.75, "HSE06": -0.89, "DD-PBE0": -0.91, "HISS": -0.96, "HSE06, relaxed": -0.89}, "notes": ["At charge +1, in r²SCAN, the highest filled level lies over the conduction edge or within 0.6 eV of it, so in a larger cell the band may take its electrons."], "note_on_the_runs": "A run of rough relaxations has up to four, with the time of all and the steps of the longest.", "run_times": ["rough r²SCAN relaxations of a search, in our DFT code, 40 runs (161 to 162 atoms): 41 to 843 s each on 8 vCPUs (AMD EPYC, Intel Xeon).", "relaxations with a learned potential, and not DFT, 2 runs (161 atoms): 5 to 11 s each on one shared H100.", "r²SCAN relaxation and single point, in our DFT code, 5 runs (161 to 162 atoms): 204 to 537 s each on 8 vCPUs (AMD EPYC).", "single points in HSE06, DD-PBE0, HISS, with the search for lower states, in our DFT code, 4 runs (161 to 162 atoms): 36 to 102 s each on one H200.", "HSE06 relaxation and single point, in our DFT code, 5 runs (161 to 162 atoms): 18 to 39 s each on one H200.", "rough r²SCAN relaxations of a search, in our DFT code, 2 runs (161 atoms): 192 to 196 s each on 4 vCPUs (AMD EPYC).", "single points in HSE06, DD-PBE0, HISS, with the search for lower states, in our DFT code (161 atoms): 45 s on one H100.", "the molecule O₂ in each method, in our DFT code (2 atoms): 44 s on one H200.", "r²SCAN force constants by finite differences, in our DFT code (162 atoms): 220 s on 8 vCPUs (AMD EPYC).", "rough r²SCAN relaxations of a search, in our DFT code (162 atoms): 13 s on one H200.", "r²SCAN relaxation and single point, in our DFT code (162 atoms): 11 s on one H200.", "single points in r²SCAN, HSE06, DD-PBE0, HISS, with the search for lower states, in our DFT code (162 atoms): 113 s on one H200.", "single points in HSE06, with the search for lower states, in our DFT code (162 atoms): 45 s on one H200."]}